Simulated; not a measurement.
{"formula": "Au2HfAl", "space_group": "Fm-3m", "property": "relaxed structure and ground state", "method": {"name": "optB88-vdW", "program": "VASP 6.6.1", "in_general": "The crystal is relaxed with density functional theory in VASP, a plane-wave PAW code, using optB88-vdW, a nonlocal van der Waals functional, with spin. DFT starts from a learned potential's guess (PET-MAD or PET-OMat) where that lies near the starting structure, and from the starting structure too where the guess goes far. A few collinear magnetic orders are tried wherever a moment survives, and the relaxation keeps the starting symmetry unless such an order lowers it. All this is at 0 K, for perfectly ordered crystals, without zero-point energy, spin–orbit coupling or a Hubbard U. VASP gives the energies, forces and stresses, and our own optimiser moves the atoms and the cell, with the stress corrected for the finite cutoff."}, "structure": {"cell": {"a": 6.611}, "sites": [["Au", "8c", 0.25, 0.25, 0.25], ["Hf", "4a", 0, 0, 0], ["Al", "4b", 0.5, 0.5, 0.5]], "relaxed_in": "optB88-vdW", "starting_structure": "a calculated one from the Materials Project", "before_relaxation": {"space_group": "Fm-3m", "cell": {"a": 6.624}, "sites": [["Au", "8c", 0.25, 0.25, 0.25], ["Hf", "4a", 0, 0, 0], ["Al", "4b", 0.5, 0.5, 0.5]]}}, "values": {"volume_Å3_per_atom": 18.06, "density_g_per_cm3": 13.78, "formation_energy_eV_per_atom": -0.523, "band_gap_eV": 0.0, "magnetic_order": "none"}, "notes_on_the_results": {"notes": ["Relaxed Au₂HfAl: space group Fm-3m, 4 atoms in the primitive cell, 18.06 Å³ per atom, 13.78 g/cm³", "Neighbours: Au has 4 Al at 2.86 Å, 4 Hf at 2.86 Å and 6 Au at 3.31 Å. Hf has 8 Au at 2.86 Å and 6 Al at 3.31 Å. Al has 8 Au at 2.86 Å and 6 Hf at 3.31 Å.", "Formation energy: −0.523 eV per atom, from fcc Au (space group Fm-3m), hcp Hf (space group P6_3/mmc) and fcc Al (space group Fm-3m).", "Magnetism: no moments. No lower state came from starting with parallel spins.", "Band gap (optB88-vdW): none, so it is a metal. The density of states at the Fermi level, averaged over about 0.1 eV, is 0.32 per eV per atom."]}, "run_times": {"this_calculation": ["VASP, optB88-vdW single point, 3 runs (4 atoms, light settings): from 22 s (4×4×4 k-mesh, spin-polarised) to 38 s (7×7×7 k-mesh, spin-polarised) on 16 vCPUs, summing to 92 s.", "The learned potential PET-OMat, finite-difference Hessian to precondition DFT's relaxation, 2 runs (4 atoms): 13 s each on 4 vCPUs (AMD EPYC).", "VASP, optB88-vdW relaxation, 2 runs (4 atoms, 3 steps): 38 s (7×7×7 k-mesh) and 1.9 min (12×12×12 k-mesh) on 16 vCPUs (AMD EPYC).", "VASP, optB88-vdW single point with band energies (4 atoms, 9×9×9 k-mesh, bands at 68 k-points): 46 s on 16 vCPUs (AMD EPYC).", "Together these used 79 vCPU-minutes."]}}